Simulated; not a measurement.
{"formula": "GaP", "space_group": "F-43m", "property": "relaxed structure and ground state", "method": {"name": "r²SCAN+D4", "program": "dft", "in_general": "The crystal is relaxed with density functional theory in a plane-wave PAW code, using r²SCAN+D4, with spin. That is r²SCAN, a meta-GGA functional, with the D4 correction for dispersion forces. DFT starts from a learned potential's guess (PET-MAD or PET-OMat) where that lies near the starting structure, and from the starting structure too where the guess goes far. A few collinear magnetic orders are tried wherever a moment survives, and the relaxation keeps the starting symmetry unless such an order lowers it. All this is at 0 K, for perfectly ordered crystals, without zero-point energy, spin–orbit coupling or a Hubbard U. D4 adds an attraction between pairs of atoms, whose strength goes by their elements, their numbers of neighbours and their estimated charges, and a term for triples. For many elements the pairs' strength can change abruptly with the number of neighbours, which put steps of up to 40 meV per atom in the energies of their measured crystals as we scaled the cells. Such steps turned up with Be, Na, Mg, K, Ca, Cr, Mn, Fe, Co, Ni, Rb, Sr, Tc, Ru, Pd, In, Sn, Cs, Ba, Eu, Re, Os, Tl and Pb, though seldom with some of them. Smaller ones, of up to about 7 meV per atom, also turned up with some of the other elements, most often Mo and W."}, "values": {"volume_Å3_per_atom": 20.02, "density_g_per_cm3": 4.18, "formation_energy_eV_per_atom": -0.524, "band_gap_eV": 1.82, "least_direct_gap_eV": 2.46, "magnetic_order": "none"}, "structure": {"cell": {"a": 5.431}, "sites": [["Ga", "4a", 0, 0, 0], ["P", "4c", 0.25, 0.25, 0.25]], "relaxed_in": "r²SCAN+D4", "starting_structure": "a measured one from the Crystallography Open Database", "before_relaxation": {"space_group": "F-43m", "cell": {"a": 5.45}, "sites": [["Ga", "4a", 0, 0, 0], ["P", "4c", 0.25, 0.25, 0.25]]}}, "measured": ["Measured at an unlisted temperature: a = 5.450 Å (Wyckoff, Crystal Structures, volume 1, 1963; COD 9008846). The relaxed volume is 1.0% smaller."], "notes_on_the_results": {"notes": ["Relaxed GaP: space group F-43m, 2 atoms in the primitive cell, 20.02 Å³ per atom, 4.18 g/cm³", "Neighbours: Ga has 4 P at 2.35 Å [GaP₄ tetrahedron]. P has 4 Ga at 2.35 Å. The shortest Ga–Ga distance is 3.84 Å.", "Formation energy: −0.524 eV per atom, from α-Ga (space group Cmce) and black P (space group Cmce; measured enthalpies start from red P or else from white P, which lies higher).", "Magnetism: no moments survive from a start with parallel spins.", "Band gap (r²SCAN+D4): 1.82 eV, indirect, from Γ to a point near k = (0.85, 0, 0). The least direct gap is 2.46 eV, at Γ. Here k is in the reciprocal axes of the conventional cell."]}, "run_times": {"this_calculation": ["r²SCAN+D4 single point, 2 runs (2 atoms): 1 s (1,024 k-points) and 2 s (6×6×6 k-mesh, spin-polarised) on 4 vCPUs (Intel Xeon).", "r²SCAN+D4 relaxation (2 atoms, 6×6×6 k-mesh, 4 steps): 4 s on 4 vCPUs (Intel Xeon).", "r²SCAN+D4 single point with band energies, 3 runs (2 atoms, 6×6×6 k-mesh): from 1 s (bands at 8 k-points) to 2 s (bands at 69 k-points) on 4 vCPUs (Intel Xeon), summing to 4 s.", "Together these used 44 vCPU-seconds."]}}